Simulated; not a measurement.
{"formula": "Ba2AgTeO6", "space_group": "I4/m", "property": "surface energy and band edges", "of": {"face": "(1 0 1)", "terminations": ["O, with Ba at 0.14 Å, O at 0.32 Å and O at 0.43 Å beneath it as cut", "Ag, with O at 1.06 Å beneath it as cut"]}, "method": {"name": "r²SCAN on a slab, with HSE06 for the band edges that are marked so", "program": "dft", "known_error": "Magnets with a gap are untested, and on ten faces of other crystals ionisation energies were on average 0.8 eV too low in r²SCAN and 0.4 eV off in HSE06, and up to 1.7 and 1.1 too low."}, "notes": ["The slab was started in the crystal's magnetic order, and no other was tried at the face.", "The band edges are the crystal's own, and leave out the face's states in the gap, which either side may hold.", "The moments are sizes, for each element's outermost atoms, however deep those lie. Each is within a sphere whose radius is about 0.4 of its atom's shortest bond, so a change in that bond at the face changes the value by that alone.", "The cut breaks 19.7 Ba–O (2.79 to 3.28 Å) and 9.8 Ag–O (2.17 to 2.56 Å) bonds per nm², for the two new faces together.", "The slab's two sides differ, so its energy and stress are their means, and any pair of numbers is in the order of the terminations.", "The slab's atoms weren't shaken in DFT, so any distortion that orders the orbitals at the face may have been missed. In our tests with a U on six faces whose ions have a choice of orbitals, shaking lowered two surface energies, by 12 and 23%.", "The slab is bare and stoichiometric. A learned potential (PET-OMat) chose its cut and starting positions, from which r²SCAN relaxed it, with its middle held. A reconstruction may have been missed.", "The values leave out spin–orbit coupling.", "The remaining notes are on the crystal's structure and ground state.", "r²SCAN can choose the wrong magnetic order, or give one to a crystal that really has none."], "caution": "Some of these results are doubtful; see the notes after them.", "structure": {"cell": {"a": 5.741, "c": 8.952}, "sites": [["Ag", "2a", 0, 0, 0], ["Ba", "4d", 0, 0.5, 0.25], ["Te", "2b", 0, 0, 0.5], ["O", "4e", 0, 0, 0.2858], ["O", "8h", 0.2197, 0.3081, 0]], "relaxed_in": "r²SCAN", "starting_structure": "a calculated one, made by putting other elements into a structure from the Materials Project or the Crystallography Open Database and relaxing it with the learned potential PET-OMat", "slab": {"atoms": 60, "thickness_A": 29.0, "surface_cell": {"a": 5.74, "b": 6.04, "gamma": 118.3}}}, "values": {"mean_surface_energy_J_per_m2": 0.88, "ionisation_energy_eV": [5.46, 4.19], "electron_affinity_eV": [5.02, 3.75], "ionisation_energy_hse06_eV": [6.44, 4.93], "electron_affinity_hse06_eV": [4.92, 3.42], "filled_surface_states_above_valence_top_eV": 0.13, "mean_tensile_surface_stress_averaged_over_directions_N_per_m": 0.2, "outer_atoms_move_out_from_slab_middle_A": [{"O": -0.31}, {"Ag": -0.15}], "moment_within_spheres_of_topmost_atoms_μB": [{"Ag": 0.01}, {"Ag": 0.01}], "their_moment_within_spheres_in_the_crystal_μB": [{"Ag": 0.41}, {"Ag": 0.41}]}, "ground_state": {"method": "r²SCAN", "program": "dft", "energy_above_hull_meV_per_atom": 0, "magnetic_order": "antiferromagnetic"}, "notes_on_the_results": {"notes": ["Another cut of this face, which the learned potential puts about as low or lower, wasn't calculated to the end or failed a check.", "The remaining notes are on the crystal's structure and ground state.", "Without a U, the gap in r²SCAN of a compound with moments on an open d shell can be several times too narrow."]}, "run_times": {"this_property": ["The learned potential PET-OMat, first guess at the structure, which DFT may not use (20 atoms): 9 s on 4 vCPUs (AMD EPYC).", "The learned potential PET-OMat, screening and relaxations of candidate slabs, 4 runs: from 1.7 min (at most 96 atoms, 1 face) to 9.3 min (at most 96 atoms, 11 faces) on 16 vCPUs (AMD EPYC), summing to 17 min.", "r²SCAN relaxation in a fixed cell, 11 runs (spin-polarised, cell with vacuum): from 71 s (60 atoms, 8 k-points, 6 steps) to 9.2 min (120 atoms, 28 k-points, 5 steps) on 16 vCPUs (AMD EPYC), summing to 50 min.", "r²SCAN single point, 18 runs: from 13 s (20 atoms, 108 k-points) to 18 min (120 atoms, 60 k-points, spin-polarised, cell with vacuum) on 16 vCPUs (AMD EPYC), summing to 60 min.", "r²SCAN single point with band energies, 4 runs (spin-polarised): from 8 s (20 atoms, 24 k-points, bands at 1 k-point) to 5.5 min (120 atoms, 9 k-points, bands at 14 k-points, cell with vacuum) on 16 vCPUs (AMD EPYC), summing to 10 min.", "HSE06 single point with band energies (20 atoms, 24 k-points, bands at 7 k-points, spin-polarised): 51 s on 16 vCPUs (AMD EPYC).", "HSE06 single point, 4 runs (cell with vacuum): from 2.7 min (80 atoms, 4 k-points) to 24 min (80 atoms, 8 k-points, spin-polarised) on 16 vCPUs (AMD EPYC), summing to 43 min.", "Together these used 48 vCPU-hours.", "These runs were for 4 cuts of its faces together."]}}